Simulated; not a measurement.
{"formula": "GeSeF", "space_group": "C2/m", "property": "relaxed structure and formation energy", "method": {"name": "r²SCAN+rVV10", "program": "dft", "known_error": "On crystals of molecules or chains in our tests, it missed measured formation enthalpies by 0.07 eV per atom and volumes by 3% on average; but in 131 F-rich crystals, r²SCAN+rVV10, mostly without a U, made every volume smaller than the measured one, by 6% on average. Its competing phases and elements may have used one too. Put on one zero, their energies agreed within 0.13 meV per atom in nine of ten, but about one magnetic run in fifty ended in another state."}, "notes": ["A learned potential took the relaxation's first steps, and DFT finished it. No distortion of lower symmetry was looked for, except any that an order of spins or orbitals brings, so the crystal may be unstable against one.", "The hull is built from a list of measured and predicted phases of these elements, in the same method. Most of those were relaxed by a learned potential and then loosely by DFT, which in a few left the potential's cell as it was.", "The formation energy is relative to diamond Ge, trigonal Se and F₂ molecules.", "Our list of phases has no other structure of this formula, so none was compared.", "The gap in r²SCAN+rVV10 is typically 20 to 30% too narrow, by our tests."], "values": {"formation_energy_eV_per_atom": -1.177, "energy_above_hull_meV_per_atom": 88, "cohesive_energy_eV_per_atom": 3.73, "band_gap_eV": 1.8, "gap_is_direct": false, "least_direct_gap_eV": 2.28, "density_g_per_cm3": 4.14, "volume_Å3_per_atom": 22.83, "magnetic_order": "none", "dimensions_of_bonding": 1, "is_polar": false, "nearest_neighbours_Å": {"Ge–F": 1.75, "Ge–Se": 2.35}, "neighbours": {"Ge": "1 F at 1.75 Å, 2 Se at 2.35 Å and 1 Ge at 2.45 Å [GeFSe₂, with angles of 100 and 110°]", "Se": "2 Ge at 2.35 Å (100° apart)", "F": "1 Ge at 1.75 Å"}, "lowest_mixture_of_other_formulas": [{"formula": "Ge3F8", "space_group": "P2_1/c", "share_of_atoms": 0.458, "formation_energy_eV_per_atom": -2.425, "structure_is_from": "the Materials Project"}, {"formula": "GeSe2", "space_group": "I-42d", "share_of_atoms": 0.375, "formation_energy_eV_per_atom": -0.301, "structure_is_from": "the Materials Project"}, {"formula": "GeSe", "space_group": "R-3m", "share_of_atoms": 0.167, "formation_energy_eV_per_atom": -0.242, "structure_is_from": "Alexandria"}], "energy_above_that_mixture_meV_per_atom": 88}, "structure": {"cell": {"a": 14.712, "b": 3.599, "c": 5.435, "beta": 107.79}, "sites": [["Ge", "4i", 0.0827, 0, 0.4967], ["Se", "4i", 0.3698, 0, 0.7125], ["F", "4i", 0.1483, 0, 0.8248]], "relaxed_in": "r²SCAN+rVV10", "before_relaxation": {"source": "a calculated one from the Alexandria database", "space_group": "C2/m", "cell": {"a": 15.626, "b": 3.656, "c": 5.876, "beta": 100.81}, "sites": [["Ge", "4i", 0.0787, 0, 0.489], ["Se", "4i", 0.3711, 0, 0.7092], ["F", "4i", 0.1303, 0, 0.7852]]}}, "notes_on_the_results": {"notes": ["Through its 2 Se and 1 F, Ge shares corners with 2 Ge (Ge–Se–Ge 100°).", "The strongest bonds, judged by their lengths, form chains, and the shortest contact between those is Se–F at 3.17 Å.", "The GeSe in the mixture lies 29 meV per atom below a measured form, which is in space group Pnma (COD 1528768).", "No moments survive from a start with parallel spins.", "The band gap is indirect, from the zone-boundary point k = (1, 0, −0.5) to a point near k = (0, 0.5, 0.5). The least direct gap lies at a point near k = (0.97, 0.48, −0.5). Here k is in the reciprocal axes of the conventional cell."]}, "run_times": {"relaxation_and_ground_state": ["The learned potential PET-MAD, first guess at the structure, which DFT may not use (6 atoms): 18 s on 4 vCPUs (AMD EPYC).", "r²SCAN+rVV10 single point (6 atoms, 64 k-points, spin-polarised): 10 s on 4 vCPUs (AMD EPYC).", "r²SCAN+rVV10 relaxation, 2 runs (6 atoms): 16 s (80 k-points, 3 steps) and 24 s (64 k-points, 13 steps) on 4 vCPUs (AMD EPYC).", "r²SCAN+rVV10 relaxation (6 atoms, 288 k-points, 5 steps): 10 s on 16 vCPUs (AMD EPYC).", "r²SCAN+rVV10 single point with band energies, 3 runs (6 atoms, 80 k-points): from 7 s (bands at 15 k-points) to 16 s (bands at 147 k-points) on 4 vCPUs (AMD EPYC), summing to 32 s.", "Together these used 9.3 vCPU-minutes."]}}